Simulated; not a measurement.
{"formula": "Ti2Ga", "space_group": "P6_3/mmc", "property": "relaxed structure and ground state", "method": {"name": "PBEsol", "program": "VASP 6.6.1", "in_general": "The crystal is relaxed with density functional theory in VASP, a plane-wave PAW code, using PBEsol, a GGA functional, with spin. DFT starts from a learned potential's guess (PET-MAD or PET-OMat) where that lies near the starting structure, and from the starting structure too where the guess goes far. A few collinear magnetic orders are tried wherever a moment survives, and the relaxation keeps the starting symmetry unless such an order lowers it. All this is at 0 K, for perfectly ordered crystals, without zero-point energy, spin–orbit coupling, a Hubbard U or long-range dispersion forces. VASP gives the energies, forces and stresses, and our own optimiser moves the atoms and the cell, with the stress corrected for the finite cutoff."}, "structure": {"cell": {"a": 4.475, "c": 5.384}, "sites": [["Ti", "2a", 0, 0, 0], ["Ti", "2c", "1/3", "2/3", 0.25], ["Ga", "2d", "1/3", "2/3", 0.75]], "relaxed_in": "PBEsol", "starting_structure": "a measured one from the Crystallography Open Database", "before_relaxation": {"space_group": "P6_3/mmc", "cell": {"a": 4.51, "c": 5.5}, "sites": [["Ti", "2a", 0, 0, 0], ["Ti", "2c", "1/3", "2/3", 0.25], ["Ga", "2d", "1/3", "2/3", 0.75]]}}, "values": {"volume_Å3_per_atom": 15.56, "density_g_per_cm3": 5.88, "formation_energy_eV_per_atom": -0.437, "band_gap_eV": 0.0, "magnetic_order": "none"}, "measured": ["Measured at an unlisted temperature: a = 4.510 Å and c = 5.500 Å (Poroshkovaya Metallurgiya, page 90, 1983; COD 1522382). The relaxed volume is 3.6% smaller."], "notes_on_the_results": {"notes": ["Relaxed Ti₂Ga: space group P6_3/mmc, 6 atoms in the primitive cell, 15.56 Å³ per atom, 5.88 g/cm³", "Neighbours: Ti1 has 8 Ti (2 at 2.69 and 6 at 2.91 Å) and 6 Ga at 2.91 Å. Ti2 has 5 Ga (3 at 2.58 and 2 at 2.69 Å) and 6 Ti at 2.91 Å. Ga has 11 Ti (3 at 2.58, 2 at 2.69 and 6 at 2.91 Å). The shortest Ga–Ga distance is 3.73 Å.", "Formation energy: −0.437 eV per atom, from ω-Ti (space group P6/mmm; PBEsol puts this form 14 meV per atom lower than hcp Ti) and α-Ga (space group Cmce).", "Magnetism: no moments. No lower state came from starting with parallel or opposed spins.", "Band gap (PBEsol): none, so it is a metal. The density of states at the Fermi level, averaged over about 0.1 eV, is 1.23 per eV per atom."]}, "run_times": {"this_calculation": ["VASP, PBEsol single point, 10 runs: from 15 s (6 atoms, 294 k-points, light settings) to 3.5 min (12 atoms, 144 k-points, spin-polarised, light settings) on 16 vCPUs, summing to 7.9 min.", "The learned potential PET-OMat, finite-difference Hessian to precondition DFT's relaxation (6 atoms): 8 s on 4 vCPUs (Intel Xeon).", "VASP, PBEsol relaxation (6 atoms, 294 k-points, 3 steps): 45 s on 16 vCPUs (Intel Xeon).", "VASP, PBEsol single point with band energies (6 atoms, 648 k-points, bands at 114 k-points): 92 s on 16 vCPUs (AMD EPYC).", "Together these used 2.7 vCPU-hours."]}}